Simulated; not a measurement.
{"formula": "RbDyO2", "space_group": "R-3m", "property": "point defect", "of": {"defect": "O vacancy"}, "method": {"name": "HSE06 supercell at one k-point, with the atoms held where r²SCAN left them after a search in PBEsol, and corrected for its size", "program": "VASP 6.6.1, with our DFT code for the band gap and the permittivities, and pydefect 0.10.1 for the correction", "known_error": "Seven anion vacancies' levels were 0.5 eV from measured ones on average."}, "notes": ["Charges from +2 to 0 were calculated, in a supercell of 48 atoms whose images lie 9.7 Å apart. There, at one mean-value k-point, away from Γ, VASP relaxed five defect structures with PBEsol, and then, with r²SCAN, the best at each charge that the defect held. A relaxation stops, often at its first step in the second functional, once it is predicted to gain under 4 meV more in the first or 8 meV in the second, and that gain is counted. One that runs out of steps may have up to 50 meV left. The size correction (after Kumagai and Oba) uses a static permittivity of 10.0 to 17.0 by axis.", "The remaining notes are on the crystal's structure and ground state.", "Dy is calculated as trivalent, with its 4f electrons held in the core, so their moment and levels are left out. Its PAW file is pslibrary's, regenerated with an added f projector that was set by agreement with VASP.", "The gap in r²SCAN is usually too narrow, but the 4f levels that are left out, above all Pr's and Tb's, can really lie inside a wide gap, and make the real one narrower still."], "caution": "Some of these results are doubtful; see the notes after them.", "structure": {"cell": {"a": 3.478, "c": 19.527}, "sites": [["Rb", "3a", 0, 0, 0], ["Dy", "3b", 0, 0, 0.5], ["O", "6c", 0, 0, 0.2253]], "relaxed_in": "r²SCAN", "starting_structure": "a measured one from the Crystallography Open Database"}, "values": {"host_band_gap_eV": 5.08, "stable_charges": [2, 1, 0], "further_charges_may_be_stable": true, "transition_levels": [{"charges": "+2/+1", "above_valence_band_eV": 2.72, "below_conduction_band_eV": 2.36}, {"charges": "+1/0", "above_valence_band_eV": 4.17, "below_conduction_band_eV": 0.91}]}, "ground_state": {"method": "r²SCAN", "program": "our DFT code", "energy_above_hull_meV_per_atom": 0, "magnetic_order_without_4f_moments": "none"}, "notes_on_the_results": {"notes": ["VASP then ran HSE06 on three of the defect's structures and on the perfect cell, with the atoms held. Those are the states that were stable in r²SCAN or might become so, and the hybrid hasn't tested any other charge. The valence-band top is the perfect cell's highest level, moved by r²SCAN's step from its k-point to the true top, and the gap of 5.1 eV is HSE06's by our DFT code. The 4f electrons of Dy are held in the core, so any band edge, level or trapping that they would bring is left out.", "As the Fermi level rises through the gap, the defect's charge goes from +2 to +1, then 0. (+2/+1) lies 2.72 eV above the valence-band top and 2.36 eV below the conduction-band bottom. (+1/0) lies 4.17 eV above the valence-band top and 0.91 eV below the conduction-band bottom. No negative state was found to be stable in the gap.", "Counting from the valence-band top, the study from r²SCAN's energies, in the same gap, has (+2/+1) at 2.67 eV; (+1/0) at 4.22 eV.", "At a charge of +2, its 3 nearest Dy (at first 2.31 Å away) move about 0.25 Å outwards. At a charge of +1, with one unpaired electron and 84% of the atoms' spin on three Dy and three Rb, its 3 nearest Dy (at first 2.31 Å away) move about 0.15 Å outwards. At a charge of 0, its 3 nearest Dy (at first 2.31 Å away) move about 0.1 Å outwards.", "No run was made at a negative charge, since the search stops where PBEsol shows no level of the defect's own for more electrons, so such a state isn't ruled out.", "HSE06 often makes so wide a gap too narrow, by a few tenths of an eV or, in the widest, by over 2 eV, so levels may lie further from one edge or both than is given, and one just inside the true gap may be missed.", "Another form of this crystal is 2 meV per atom lower, so this one may be unstable to a distortion that this supercell can't hold."]}, "run_times": {"this_property": ["Our DFT code, r²SCAN single point (4 atoms, 196 k-points): 5 s on 4 vCPUs (AMD EPYC).", "Our DFT code, HSE06 single point with band energies (4 atoms, 81 k-points, bands at 2 k-points): 19 s on 16 vCPUs (AMD EPYC).", "Our DFT code, r²SCAN single point with band energies (4 atoms, 432 k-points, bands at 4 k-points): 7 s on 4 vCPUs (AMD EPYC).", "Our DFT code, r²SCAN DFPT Γ-point phonons, permittivity and Born charges with their ground state (4 atoms, 196 k-points, 256-point k-mesh for the field's response in a reduced basis, 672-point k-mesh for the sum of the electric susceptibility): 99 s on 4 vCPUs (Intel Xeon 6975P-C).", "pydefect, finite-size charge corrections, 7 runs: 2 to 3 s each on 4 vCPUs, summing to 16 s.", "Its runs, timed or not, include those on the perfect crystal, and the semilocal search for the defect's structures."]}}